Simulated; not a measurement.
{"formula": "PbF2", "space_group": "Fm-3m", "property": "the thermal expansion, the Grüneisen parameter, and the volume and bulk modulus when warm", "method": {"name": "quasi-harmonic phonons, starting from the crystal as relaxed in r²SCAN", "program": "The DFT code; the learned potential PET-OMAD; the learned potential PET-MAD; the learned potential PET-OMat", "settings": {"functional": "PBEsol", "axes": false}, "run_in": "PBEsol", "by_quantity": ["bulk modulus: PBEsol, Reuss's bound at 300 K, on the crystal relaxed again in that", "Grüneisen parameter, linear thermal expansion: PBEsol, quasi-harmonic to first order, at 300 K, on the crystal relaxed again in that", "heat capacity: PBEsol, quasi-harmonic to first order, at constant pressure, with the electrons' part, if any, at 300 K, on the crystal relaxed again in that"], "in_general": "Phonons at a few wavevectors are calculated with the crystal pulled and pushed, after relaxing it in the chosen functional. Grüneisen's relation gives the expansion, at the volume of 0 K. Further anharmonicity and magnetic disorder are left out. For 50 simple crystals at 300 K, PBEsol and r²SCAN were typically 5–10% off measurement, and one time in ten a quarter off (Adachi, 2009; Corruccini and Gniewek, 1961; others). The DFT code gives the forces and stresses. Our own scripts take the compliance and the phonons by finite differences, and sum over the modes. Learned potentials, on structures that they relaxed, usually guide the choice of wavevectors and swelling.", "caveats": ["Learned potentials only chose its wavevectors and screened its stability.", "Here the full approximation takes each frequency as a straight line in the strain. In our test on seven cubic crystals, a fifth to a third of its rise over the first-order value came from that simplification.", "This first-order formula was chosen here over the full quasi-harmonic one because it matched measured expansions better, and this crystal may have been among those compared."]}, "caution": "Some of these results are doubtful; see the notes after them.", "values": {"mean_linear_thermal_expansion_at_300_K_by_PBEsol_in_10⁻⁶/K": 30.8, "mean_linear_thermal_expansion_from_300_to_1000_K_by_PBEsol_in_10⁻⁶/K": null, "mean_Grüneisen_parameter_at_300_K_by_PBEsol": 2.99, "thermal_pressure_coefficient_at_300_K_by_PBEsol_in_MPa/K": 6.82, "Reuss_bulk_modulus_at_300_K_by_PBEsol_in_GPa": "67.3 (and 76.4 at 0 K without vibrations)", "heat_capacity_at_constant_pressure_at_300_K_by_PBEsol_in_J/(K·mol_of_atoms)": 25.6, "volume_at_300_K_with_vibrations_by_PBEsol_in_Å³_per_atom": "17.62 (and 17.11 without them)", "mean_linear_thermal_expansion_at_300_K_in_the_full_quasi-harmonic_approximation_by_PBEsol_in_10⁻⁶/K": null, "share_of_the_positive_part_of_the_expansion_at_300_K_that_modes_with_a_negative_Grüneisen_parameter_cancel_by_PBEsol_in_%": 0}, "structure": {"cell": {"a": 5.921}, "sites": [["Pb", "4a", 0, 0, 0], ["F", "8c", 0.25, 0.25, 0.25]], "relaxed_in": "r²SCAN", "starting_structure": "a measured one from the Crystallography Open Database"}, "notes_on_the_results": {"notes": ["Thermal expansion, quasi-harmonic to first order, in the DFT code with PBEsol, after relaxing the crystal again in that method, to 17.11 Å³ per atom. The phonons are frozen waves at 3 special wavevectors, in supercells of up to 12 atoms, with the crystal pulled and pushed by up to 0.8%. The wavevectors were chosen by the learned potentials PET-OMAD and PET-MAD, which give 30.3 and 27.1 × 10⁻⁶/K for the mean coefficient, on structures that the potentials relaxed and DFT didn't. In our tests such a set typically missed a denser one's mean coefficient by 1%, and one time in ten by 4%.", "At 300 K the mean linear coefficient is 30.8 × 10⁻⁶/K. The mean coefficient is 24.3 at 100 K, 29.5 at 200 K, 31.3 at 400 K and 31.5 at 500 K. By 700 K its mean length has changed by over 1.7%, beyond which this first-order theory isn't trusted. At face value, and if the crystal stays solid, it gives 31.7 at 700 K, 31.8 at 1000 K, 31.9 at 1300 K and an average of 31.6 from 300 to 1000 K, which isn't counted as a result. The modes and the stiffness are kept as at 0 K, so a real crystal's coefficient usually rises further when hot.", "At 300 K the coefficient is the mean Grüneisen parameter, 2.99, times the heat capacity, 2.28 J/(K cm³), over three times the bulk modulus, 73.8 GPa by Reuss's bound, all at the volume that zero-point motion gives at 0 K. The first two multiply to the thermal pressure coefficient, by which the pressure rises at fixed volume: 6.82 MPa/K. The full quasi-harmonic approximation, which lets the crystal soften as it swells, gives 44.3 × 10⁻⁶/K, which differs by over 15%, and so isn't counted as a result. In our test on alkali halides it was, in PBEsol, 30 to 60% above measurement, and in r²SCAN 10 to 25%, while the first-order value was within 10% in both. Here the full approximation takes each frequency as a straight line in the strain. In our test on seven cubic crystals, a fifth to a third of its rise over the first-order value came from that simplification.", "The lowest third of the modes, at 72 cm⁻¹ on average and with 97% of their kinetic energy on Pb, have a Grüneisen parameter of 3.21, and add 11.5 × 10⁻⁶/K to the mean coefficient. For the middle third (133 cm⁻¹, 98% on F) those are 3.96 and 13.8, and for the highest (240 cm⁻¹, 98% on F) 1.70 and 5.5. In our test, a finer set of wavevectors typically moved such a parameter by under 0.1, but by up to 0.4, and a frequency by up to 6%. No mode at these wavevectors has a negative Grüneisen parameter.", "Zero-point motion changes the static crystal's volume by +0.85%, and warming to 300 K by a further +2.15%, which makes 17.62 Å³ per atom. That takes the bulk modulus from the static crystal's 76.4 GPa to 67.3. The heat capacity at 300 K is 23.7 J/(K·mol of atoms) at constant volume, and 25.6 at constant pressure.", "The calculated modes' frequencies follow, in cm⁻¹ at the volume of 0 K, with each one's Grüneisen parameter under an even pressure in brackets. At q = (1/2, 0, 0), which stands for 25.0% of the zone: 2 × 43 (2.57), 93 (1.32), 2 × 102 (6.10), 197 (2.28), 2 × 220 (1.84), 320 (1.23). At q = (1/2, 1/2, 0), which stands for 50.0% of the zone: 46 (4.09), 71 (4.00), 100 (2.17), 101 (5.36), 138 (3.03), 166 (2.50), 207 (2.22), 209 (1.64), 303 (1.34). At W, which stands for 25.0% of the zone: 54 (7.02), 2 × 99 (2.21), 122 (4.66), 149 (3.64), 2 × 156 (2.53), 177 (1.30), 310 (1.34). Here q is in the reciprocal axes of the conventional cell.", "In DFT the crystal is stable at the wavevectors that were calculated, near the volume that zero-point motion gives it, and hasn't been tested elsewhere. It is stable throughout the zone in the learned potentials PET-OMAD, PET-MAD and PET-OMat, on structures that the potentials relaxed and DFT didn't. Left out are defects, melting and other changes of phase, and any anharmonicity beyond the modes' shift with strain."], "on_the_method": {"caveats": ["The wavevectors were chosen by the learned potentials PET-OMAD and PET-MAD, which give 30.3 and 27.1 × 10⁻⁶/K for the mean coefficient, on structures that the potentials relaxed and DFT didn't. In our tests such a set typically missed a denser one's mean coefficient by 1%, and one time in ten by 4%.", "The full quasi-harmonic approximation, which lets the crystal soften as it swells and here, as a simplification, takes each frequency as a straight line in the strain, gives 44.3 × 10⁻⁶/K, which differs by over 15%, and so isn't counted as a result. In our test on alkali halides it was, in PBEsol, 30 to 60% above measurement, and in r²SCAN 10 to 25%, while the first-order value was within 10% in both.", "For the middle third (133 cm⁻¹, 98% on F) those are 3.96 and 13.8, and for the highest (240 cm⁻¹, 98% on F) 1.70 and 5.5. In our test, a finer set of wavevectors typically moved such a parameter by under 0.1, but by up to 0.4, and a frequency by up to 6%."]}}, "run_times": {"this_calculation": ["PBEsol single point, 15 runs: from 1 s (3 atoms, 6×6×6 k-mesh) to 15 s (12 atoms, 4×4×4 k-mesh) on 4 vCPUs (Intel Xeon), summing to 93 s.", "PBEsol relaxation, 2 runs (3 atoms): 2 s (6×6×6 k-mesh, 5 steps) and 2 s (9×9×9 k-mesh, 2 steps) on 4 vCPUs (AMD EPYC).", "The learned potential PET-OMAD, relaxation, and quasi-harmonic phonons in supercells (3-atom unit cell): 31 s on 4 vCPUs (AMD EPYC).", "The learned potential PET-MAD, relaxation, and quasi-harmonic phonons in supercells (3-atom unit cell): 34 s on 4 vCPUs (AMD EPYC).", "The learned potential PET-OMat, relaxation, and quasi-harmonic phonons in supercells (3-atom unit cell): 31 s on 4 vCPUs (AMD EPYC).", "Together these used 13 vCPU-minutes."]}}